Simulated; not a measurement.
{"formula": "Sc2Cu2Sn", "space_group": "Cmmm", "property": "orbital make-up of the electronic states", "method": {"name": "r²SCAN, with Löwdin's projections of the states", "program": "our DFT code", "known_error": "In our tests on 61 crystals, our DFT code and VASP agreed within 0.05 eV on a centre and 1 point on a share nine times in ten, but another choice of orbitals often changes a share by 10 to 60% of itself, and typically moves a centre by 0.1 eV, or by 0.3 for an early metal's d and 0.7 for a metal's p."}, "notes": ["Our DFT code projects the states on free atoms' orbitals, made orthogonal by Löwdin's method, and our own script averages over energy, so counts and shares are approximate.", "A shell's centre is the mean energy of the middle 80% of its filled states, over all its element's atoms, and its marks are the means around their 10% and 90% points. Its count includes its share of the bonds, so a formally empty shell has one too.", "Energies are from the Fermi level, and states are counted down to −12 eV, or −17 for Sc 3d, Sn 5s and Sn 5p. A shell may have gaps between its marks, so its centre is a mean and needn't be a level. Weight in a distant band can pull a mark far out, and the centre too.", "Densities of states are of both spins, and are converged to about 5%, except beside narrow peaks and in dips. Those at the Fermi level are averaged over about 0.1 eV, so beside a steep edge they take in its tail.", "The rest of the states lies in shells that aren't named, such as most elements' outer s, or in no orbital, as between the atoms. Most metals' empty p shells aren't projected on, so their neighbours' counts and shares take in part of that weight.", "The d shell of Sc is wide enough to take in part of the neighbours' states, so its weight in the filled states and at the Fermi level can be too high.", "These states are calculated without spin–orbit coupling, which would split Sn 5p."], "caution": "The crystal's structure or ground state is in some doubt; see the notes after the results.", "values": {"filled_shells": {"Sc 3d": {"electrons_per_atom": 1.9, "centre_eV": -2.02, "lower_mark_eV": -5.0, "upper_mark_eV": -0.2}, "Cu 3d": {"electrons_per_atom": 9.7, "centre_eV": -3.54, "lower_mark_eV": -4.3, "upper_mark_eV": -2.7}, "Sn 5s": {"electrons_per_atom": 1.5, "centre_eV": -7.8, "lower_mark_eV": -9.5, "upper_mark_eV": -3.3}, "Sn 5p": {"electrons_per_atom": 3.3, "centre_eV": -2.89, "lower_mark_eV": -5.7, "upper_mark_eV": -0.9}}, "states_at_the_fermi_level_per_eV_per_atom": 0.8, "mean_states_per_eV_per_atom_in_ranges_from_the_fermi_level": {"−1.5 to 0 eV": 0.5, "−0.3 to 0 eV": 0.59, "0 to 0.3 eV": 0.78, "0 to 1.5 eV": 0.7}, "shares_at_the_fermi_level_percent": {"Sc 3d": 67, "Sn 5p": 8, "Cu 3d": 5, "Sn 5s": 1, "the rest": 19}, "states_at_the_fermi_level_per_eV_per_atom_of_its_element": {"Sc 3d": 1.35, "Cu 3d": 0.099, "Sn 5s": 0.031, "Sn 5p": 0.32}}, "structure": {"cell": {"a": 4.189, "b": 13.145, "c": 3.3}, "sites": [["Sc", "4i", 0, 0.1324, 0], ["Cu", "4j", 0, 0.2978, 0.5], ["Sn", "2c", 0.5, 0, 0.5]], "relaxed_in": "r²SCAN", "starting_structure": "a calculated one from the Alexandria database"}, "ground_state": {"method": "r²SCAN", "program": "our DFT code", "energy_above_hull_meV_per_atom": 43, "magnetic_order": "none"}, "notes_on_the_results": {"notes": ["Within 1.5 eV of the Fermi level the density of states, per eV and atom and averaged over about 0.1 eV, is highest (0.98) at +0.60 eV. It stays above half of that from −0.23 to +0.88 eV. Within 1.5 eV of the Fermi level it is lowest (0.40) at −0.45 eV.", "The remaining notes are on the crystal's structure and ground state.", "Another structure of this formula, one from OQMD in space group P4/mbm, lies 18 meV per atom below the crystal."]}, "run_times": {"this_property": ["Our DFT code, r²SCAN single point with density of states (5 atoms, 891 k-points, 5,780-point k-mesh for the density of states): 17 s on 16 vCPUs (AMD EPYC)."]}}